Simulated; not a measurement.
{"formula": "MgSn2O5", "space_group": "Cmcm", "property": "point defect", "of": {"defect": "Mg on Sn's site"}, "method": {"name": "DD-RSH-CAM supercell at one k-point, with the atoms held where r²SCAN left them after a search in PBEsol, and corrected for its size", "program": "VASP 6.6.1, with our DFT code for the band gap and the permittivities, and pydefect 0.10.1 for the correction", "known_error": "This sort of defect wasn't checked systematically, but donors' levels deeper than 0.1 eV were 0.4 eV from measured ones on average, and anion vacancies' 0.2 eV."}, "notes": ["Charges from +2 to −2 were calculated, in a supercell of 80 atoms whose images lie 10.2 Å apart. There, at one mean-value k-point, away from Γ, VASP relaxed 17 defect structures with PBEsol, and then, with r²SCAN, the best at each charge that the defect held. A relaxation stops, often at its first step in the second functional, once it is predicted to gain under 4 meV more in the first or 8 meV in the second, and that gain is counted. One that runs out of steps may have up to 50 meV left. The size correction (after Kumagai and Oba) uses a static permittivity of 8.1 to 10.8 by axis.", "VASP then ran DD-RSH-CAM on four of the defect's structures and on the perfect cell, with the atoms held. Those are the states that were stable in r²SCAN or might become so, and the hybrid hasn't tested any other charge. The valence-band top is the perfect cell's highest level, moved by r²SCAN's step from its k-point to the true top, and the gap of 5.2 eV is DD-RSH-CAM's by our DFT code. These values leave out spin–orbit coupling, which hardly changes the ground state's gap. DD-RSH-CAM's share of exact exchange falls from 100% at short range to 28% at long range, which is the inverse of the crystal's electronic permittivity, and is half way between at 0.4 Å.", "This Mg has no valence electron left to give once the defect's charge is −2, so at 0 the further holes are on the host's atoms. Only the nearest neighbours are listed, so longer bonds may be left out.", "In our tests on nine oxides of Zn, Cd or main-group metals, DD-RSH-CAM's gap was always wider than the measured one, by 0.7 eV on average. So this gap may be too wide, and levels may lie nearer one edge or both than is given.", "The remaining notes are on the crystal's structure and ground state.", "The gap in r²SCAN is typically 20 to 30% too narrow, by our tests."], "caution": "Some of these results are doubtful; see the notes after them.", "structure": {"cell": {"a": 3.941, "b": 10.319, "c": 10.214}, "sites": [["Mg", "4c", 0, 0.1877, 0.25], ["Sn", "8f", 0, 0.1356, 0.5666], ["O", "4c", 0, 0.7745, 0.25], ["O", "8f", 0, 0.0516, 0.1151], ["O", "8f", 0, 0.3059, 0.0642]], "relaxed_in": "r²SCAN", "starting_structure": "a calculated one from the Materials Project"}, "values": {"host_band_gap_eV": 5.23, "stable_charges": null, "transition_levels": [{"charges": "+1/0", "above_valence_band_eV": null, "below_conduction_band_eV": null}, {"charges": "0/-1", "above_valence_band_eV": 3.05, "below_conduction_band_eV": 2.17}, {"charges": "-1/-2", "above_valence_band_eV": 3.61, "below_conduction_band_eV": 1.62}]}, "ground_state": {"method": "r²SCAN", "program": "our DFT code", "energy_above_hull_meV_per_atom": 57, "magnetic_order": "none"}, "notes_on_the_results": {"notes": ["The study in r²SCAN has these doubts. At a charge of +1, but for the move of the valence-band top to HSE06's, holes are bound hardly more deeply than in the perfect crystal, if at all, and may lie on the host. So that charge isn't counted. Whether a charge more positive than 0 is stable isn't known, since that turns on an energy that this method can't give. The hybrid ran only on its structures, so a level beside a charge of +1 isn't settled here either.", "As the Fermi level rises through the gap, the defect's charge seems to go from +1 to 0, then −1, then −2. (+1/0) isn't settled, and came out 1.35 eV above the valence-band top and 3.88 eV below the conduction-band bottom. (0/−1) lies 3.05 eV above the valence-band top and 2.17 eV below the conduction-band bottom. (−1/−2) lies 3.61 eV above the valence-band top and 1.62 eV below the conduction-band bottom.", "Counting from the valence-band top, the study from r²SCAN's energies, in HSE06's gap of 3.6 eV, has (+1/0) at 0.70 eV; (0/−1) at 1.78 eV; (−1/−2) at 2.20 eV. That puts (+1/0) 2.90 eV, (0/−1) 1.82 eV and (−1/−2) 1.40 eV below HSE06's conduction-band bottom. Not all of that study's levels are settled.", "At a charge of −2, it has 6 O at 1.99 to 2.33 Å, where Sn had 6 O at 1.99 to 2.21 Å. At a charge of −1, with one unpaired electron and 77% of the atoms' spin on one O, it has 5 O at 1.97 to 2.24 Å, where Sn had 6 O at 1.99 to 2.21 Å (of which 1 O is now 2.43 Å away). At a charge of 0, it has 5 O at 1.96 to 2.19 Å, where Sn had 6 O at 1.99 to 2.21 Å (of which 1 O is now 3.04 Å away), and one O atom has moved 0.8 Å away from the defect's site, and two O have formed a bond of 1.52 Å. At a charge of +1, with one unpaired electron and 95% of the atoms' spin on two O, it has 5 O at 1.98 to 2.16 Å, where Sn had 6 O at 1.99 to 2.21 Å (of which 1 O is now 2.96 Å away), and 2 O atoms have moved 0.7 to 0.8 Å off their sites, and two O have formed a bond of 1.45 Å.", "At a charge of +1, DD-RSH-CAM leaves a force of 6.3 eV/Å, net of any in the perfect cell, on an atom, so that state might gain up to some tenths of an eV by relaxing."]}, "run_times": {"this_property": ["Our DFT code, r²SCAN DFPT permittivity and Born charges with their ground state (16 atoms, 80 k-points, further k-points of its own for the field's response): 52 s on 4 vCPUs (Intel Xeon 6975P-C).", "Our DFT code, RPA@r²SCAN dielectric matrix at one q-point with its ground state (16 atoms, 3 k-points, 867 empty bands, 150 eV screening cutoff): 14 s on 16 vCPUs (AMD EPYC).", "Our DFT code, DD-RSH-CAM single point (16 atoms, 81 k-points): 59 s on 16 vCPUs (AMD EPYC).", "Our DFT code, DD-RSH-CAM's screened stand-in single point with band energies (16 atoms, 81 k-points, bands at 3 k-points): 2.7 min on 16 vCPUs (AMD EPYC).", "Our DFT code, r²SCAN single point (16 atoms, 48 k-points): 13 s on 4 vCPUs (Intel Xeon Platinum 8488C).", "Our DFT code, HSE06 single point with band energies (16 atoms, 81 k-points, bands at 3 k-points): 86 s on 16 vCPUs (AMD EPYC).", "Our DFT code, r²SCAN single point with band energies (16 atoms, 96 k-points, bands at 4 k-points): 8 s on 4 vCPUs (Intel Xeon 6975P-C).", "Our DFT code, r²SCAN DFPT Γ-point phonons, permittivity and Born charges with their ground state (16 atoms, 80 k-points, further k-points of its own for the field's response): 88 s on 4 vCPUs (Intel Xeon 6975P-C).", "pydefect, finite-size charge corrections, 19 runs: 2 to 3 s each on 4 vCPUs, summing to 46 s.", "Its runs, timed or not, include those on the perfect crystal, and the semilocal search for the defect's structures."]}}